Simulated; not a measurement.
{"formula": "Ir2Ga2Si", "space_group": "P-3m1", "property": "orbital make-up of the electronic states", "method": {"name": "r²SCAN, with Löwdin's projections of the states", "program": "our DFT code", "known_error": "In our tests on 61 crystals, our DFT code and VASP agreed within 0.05 eV on a centre and 1 point on a share nine times in ten, but another choice of orbitals often changes a share by 10 to 60% of itself, and typically moves a centre by 0.1 eV, or by 0.3 for an early metal's d and 0.7 for a metal's p."}, "notes": ["Our DFT code projects the states on free atoms' orbitals, made orthogonal by Löwdin's method, and our own script averages over energy, so counts and shares are approximate.", "A shell's centre is the mean energy of the middle 80% of its filled states, over all its element's atoms, and its marks are the means around their 10% and 90% points. Its count includes its share of the bonds, so a formally empty shell has one too.", "Energies are from the Fermi level, and states are counted down to −12 eV, or −17 for Ga 4s, Ga 4p and Si 3p. A shell may have gaps between its marks, so its centre is a mean and needn't be a level. Weight in a distant band can pull a mark far out, and the centre too.", "Densities of states are of both spins, and are converged to about 5%, except beside narrow peaks and in dips. Those at the Fermi level are averaged over about 0.1 eV, so beside a steep edge they take in its tail.", "The rest of the states lies in shells that aren't named, such as most elements' outer s, or in no orbital, as between the atoms. Most metals' empty p shells aren't projected on, so their neighbours' counts and shares take in part of that weight.", "These states are calculated without spin–orbit coupling, which would split Ir 5d."], "values": {"filled_shells": {"Ir 5d": {"electrons_per_atom": 8.1, "centre_eV": -3.38, "lower_mark_eV": -6.4, "upper_mark_eV": -1.1}, "Ga 4s": {"electrons_per_atom": 1.0, "centre_eV": -7.59, "lower_mark_eV": -10.3, "upper_mark_eV": -3.9}, "Ga 4p": {"electrons_per_atom": 2.1, "centre_eV": -4.36, "lower_mark_eV": -9.3, "upper_mark_eV": -0.9}, "Si 3p": {"electrons_per_atom": 2.6, "centre_eV": -4.99, "lower_mark_eV": -8.4, "upper_mark_eV": -1.3}}, "states_at_the_fermi_level_per_eV_per_atom": 0.38, "mean_states_per_eV_per_atom_in_ranges_from_the_fermi_level": {"−1.5 to 0 eV": 0.49, "−0.3 to 0 eV": 0.43, "0 to 0.3 eV": 0.35, "0 to 1.5 eV": 0.22}, "shares_at_the_fermi_level_percent": {"Ir 5d": 49, "Ga 4p": 21, "Si 3p": 11, "Ga 4s": 6, "the rest": 13}, "states_at_the_fermi_level_per_eV_per_atom_of_its_element": {"Ir 5d": 0.46, "Ga 4s": 0.058, "Ga 4p": 0.19, "Si 3p": 0.2}}, "structure": {"cell": {"a": 4.04, "c": 5.368}, "sites": [["Ir", "2d", "1/3", "2/3", 0.1525], ["Ga", "2d", "1/3", "2/3", 0.6265], ["Si", "1a", 0, 0, 0]], "relaxed_in": "r²SCAN", "starting_structure": "a calculated one from the Alexandria database"}, "ground_state": {"method": "r²SCAN", "program": "our DFT code", "energy_above_hull_meV_per_atom": 100, "magnetic_order": "none"}, "notes_on_the_results": {"notes": ["Within 1.5 eV of the Fermi level the density of states, per eV and atom and averaged over about 0.1 eV, is highest (0.62) at −1.25 eV. Within 1.5 eV of the Fermi level it is lowest (0.10) at the upper end of that range."]}, "run_times": {"this_property": ["Our DFT code, r²SCAN single point with density of states (5 atoms, 700 k-points, 4,332-point k-mesh for the density of states): 23 s on 4 vCPUs (AMD EPYC)."]}}